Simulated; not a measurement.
{"formula": "CrMn2Ni", "space_group": "P4/mmm", "property": "magnetic ground state among collinear orders", "method": {"name": "r²SCAN", "program": "dft", "known_error": "On metals of V to Ni other than oxides and halides in our tests, it told rightly whether a magnet has a net moment or is an antiferromagnet in 82 of 96, made strong magnets' net moments 14% too large on average, and gave moments to 13 of 22 that have no magnetic order. Its competing phases and elements may have used any of our builds. Put on one zero, their energies agreed within 0.13 meV per atom in nine of ten, but about one magnetic run in fifty ended in another state."}, "notes": ["The moments are spins alone, and a site's is that within a sphere whose radius is about 0.4 of its atom's shortest bond.", "Moments that are too large can reverse the polarisation's sign, as they do in iron.", "In our tests r²SCAN made most magnetic metals' net moments too large, a few by over half. A weak moment can be several times too large, and even a large one may not be real.", "r²SCAN's large moments on Mn made several metals' volumes over 5% too large in our tests."], "caution": "Some of these results are doubtful; see the notes after them.", "values": {"magnetic_order": "ferrimagnetic", "kind_of_order_is_decided_in_this_method": true, "net_moment_μB_per_formula_unit": 5.4, "magnetisation_T": 1.2, "site_moments_μB": {"Cr": -2.77, "Mn": 3.67, "Ni": 0.92}, "spin_polarisation_at_fermi_level_percent": -11, "list_of_orders": [{"order": "the ground state's order (spins opposed in all of the Cr–Mn pairs at 2.60 Å, none of the Mn–Mn pairs at 2.80 Å and none at 3.00 Å)", "energy_meV_per_magnetic_atom": 0}, {"order": "spins opposed in all of the Cr–Mn pairs at 2.60 Å, all of the Mn–Mn pairs at 2.80 Å and none at 3.00 Å", "energy_meV_per_magnetic_atom": 52}, {"order": "spins opposed in half of the Cr–Mn pairs at 2.60 Å, all of the Mn–Mn pairs at 2.80 Å and 4/5 at 3.00 Å", "energy_meV_per_magnetic_atom": 242}]}, "structure": {"cell": {"a": 3.001, "c": 5.807}, "sites": [["Cr", "1a", 0, 0, 0], ["Mn", "2h", 0.5, 0.5, 0.259], ["Ni", "1b", 0, 0, 0.5]], "relaxed_in": "r²SCAN", "starting_structure": "a calculated one from the Alexandria database"}, "ground_state": {"method": "r²SCAN", "program": "dft", "energy_above_hull_meV_per_atom": 0}, "notes_on_the_results": {"notes": ["By their coarse meshes of k-points, the list's energies can be several meV off.", "The polarisation is averaged over about 0.1 eV, and is negative since it favours the minority spin.", "Spins are parallel out to 2.54 Å, and opposed in all of the Cr–Mn pairs at 2.60 Å and in none of the Mn–Mn pairs at 2.80 Å.", "This is the lowest state found from 14 collinear starts. The list's distances and energies, per Cr or Mn or Ni atom, are from rougher runs with fewer k-points, on the structure relaxed from parallel spins. Some spins of a parallel start turned over by themselves, so there is no relaxed parallel state to compare with. The list leaves out further states, from +254 up."]}}